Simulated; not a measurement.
{"formula": "MgCO3", "space_group": "R-3c", "property": "elastic stiffness", "method": {"name": "r²SCAN, from the stresses under strains of about 1% with the atoms relaxed, at 0 K", "program": "dft", "known_error": "In our tests of r²SCAN on semiconductors and insulators without moments, the bulk modulus was typically 6% from the measured one (167 crystals), and the shear modulus 4%, mostly too high (57)."}, "notes": ["The constants are the independent ones, in Voigt's notation, with x along a and y in the plane of a and b.", "The first three moduli are a polycrystal's, as Hill's means of Reuss's and Voigt's bounds, and they give the sound speeds and the Debye temperature. The hydrostatic bulk modulus is a single crystal's, in the limit of zero pressure. The minimum conductivity is Cahill's estimate of what vibrations alone would carry in the same solid fully disordered, at high temperature, and isn't the crystal's.", "An elastically stable crystal can still have unstable vibrations.", "The remaining notes are on the crystal's structure and ground state.", "The gap in r²SCAN is typically 20 to 30% too narrow, by our tests."], "caution": "The crystal's structure or ground state is in some doubt; see the notes after the results.", "structure": {"cell": {"a": 4.636, "c": 14.949}, "sites": [["Mg", "6b", 0, 0, 0], ["C", "6a", 0, 0, 0.25], ["O", "18e", 0.277, 0, 0.25]], "relaxed_in": "r²SCAN", "starting_structure": "a measured one from the Crystallography Open Database"}, "values": {"bulk_modulus_GPa": 117, "shear_modulus_GPa": 71.7, "young_modulus_GPa": 179, "poisson_ratio": 0.25, "elastically_stable": true, "elastic_constants_GPa": {"C11": 269, "C12": 76.4, "C13": 60.8, "C33": 160, "C44": 59.2, "C14": 20.6}, "density_g_per_cm3": 3.02, "hydrostatic_bulk_modulus_GPa": 113, "bulk_modulus_bounds_GPa": [113, 121], "shear_modulus_bounds_GPa": [67.3, 76.1], "universal_anisotropy_index": 0.73, "bulk_over_shear_modulus": 1.64, "young_moduli_along_x_y_z_GPa": [223, 223, 138], "linear_compressibilities_along_x_y_z_per_TPa": [2.08, 2.08, 4.68], "longitudinal_sound_speed_km_per_s": 8.4, "transverse_sound_speed_km_per_s": 4.87, "mean_sound_speed_km_per_s": 5.41, "debye_temperature_K": 766, "minimum_lattice_thermal_conductivity_W_per_m_K": 2.3}, "measured": ["The measured bulk modulus is 114.7 GPa, an adiabatic modulus, at room temperature, by Brillouin scattering, on a natural single crystal (Yang et al., Earth and Planetary Science Letters, 2014).", "The measured isotropic shear modulus is 69.9 GPa, at room temperature, by Brillouin scattering, on a natural single crystal (Yang et al., Earth and Planetary Science Letters, 2014).", "The measured hardness is 4.33 GPa, a mean Vickers hardness, by microindentation, on a polished section of the mineral (Young, thesis, 1961).", "The measured elastic constants are C₁₂ = 76 GPa, C₃₃ = 157 GPa, C₄₄ = 58.4 GPa and C₆₆ = 93 GPa, at room temperature (quoted by Pennacchioni, thesis, 2022).", "The measured elastic constants are C₁₁ = 260.3 GPa and C₁₃ = 59.6 ± 3.1 GPa, at room temperature, by Brillouin spectroscopy, on a single crystal (Chen et al., Physics of the Earth and Planetary Interiors, 2006).", "Crystals usually soften as they warm, so a modulus that is measured at room temperature tends to lie below the true one at 0 K.", "A hardness depends on the load, and on the sample's defects and grain size.", "Measured: C11 259 GPa (magnesite).", "Measured: C11 259 GPa (ultrasonic).", "Measured: C12 75.6 GPa (magnesite).", "Measured: C13 58.8 GPa (magnesite, 298 K).", "Measured: C13 58.8 GPa (magnesite).", "Measured: C13 58.8 GPa (ultrasonic).", "Measured: C33 156 GPa (magnesite, 298 K).", "Measured: C33 156 GPa (ultrasonic).", "Measured: C44 54.8 GPa (magnesite).", "Measured: C44 54.8 GPa (magnesite, 298 K).", "Measured: Debye temperature 746.8 K (single crystal, 298 K, from elastic constants, Hill average from single-crystal elastic constants, ultrasonic pulse).", "Measured: Poisson's ratio 0.251 (calcite type, 298 K, Hill average of single-crystal stiffnesses, ultrasonic pulse).", "Measured: Poisson's ratio 0.247 (magnesite).", "Measured: Young's modulus 169.7 GPa (magnesite).", "Measured: bulk modulus 107 GPa (calcite structure, powder, 300 K, high-pressure energy-dispersive XRD).", "Measured: bulk modulus 117 GPa (magnesite, single crystal, high-pressure single-crystal XRD).", "Measured: density 3 g/cm³ (magnesite, 288 to 293 K).", "Measured: density 2958 kg/m³ (293 K).", "Measured: longitudinal speed of sound 8.2 km/s (magnesite).", "Measured: longitudinal speed of sound 8.241 km/s (calcite type, 298 K, Hill average from measured single-crystal stiffnesses, ultrasonic pulse).", "Measured: shear modulus 68 GPa (Voigt-Reuss-Hill average of ultrasonic constants).", "Measured: shear modulus 67.93 GPa (calcite type, 298 K, Hill average of single-crystal stiffnesses, ultrasonic pulse).", "Measured: transverse speed of sound 4.751 km/s (calcite type, 298 K, Hill average of single-crystal stiffnesses, ultrasonic pulse).", "Measured: transverse speed of sound 4.75 km/s (magnesite)."], "ground_state": {"method": "r²SCAN", "program": "dft", "energy_above_hull_meV_per_atom": 0, "magnetic_order": "none"}, "notes_on_the_results": {"notes": ["The remaining notes are on the crystal's structure and ground state.", "Learned potentials relaxed some other structures of this formula and put them higher, and DFT didn't calculate them, so one may still be lower."]}, "run_times": {"this_property": ["r²SCAN relaxation in a fixed cell for the elastic constants, 4 runs (10 atoms, 200 k-points): from 8 s (5 steps) to 17 s (6 steps) on 16 vCPUs (Intel Xeon), summing to 43 s."]}}